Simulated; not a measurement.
{"step": "acac* + CH3CH2OH* → Hacac* + CH3CH2O*", "abbreviations": {"Hacac": "acetylacetone (enol), C5H8O2", "acac": "acetylacetonate, C5H7O2"}, "face": "Co(0001)", "about": "Part of a network of reactions for the thermal atomic layer deposition of Co on itself. The slab was cut from the crystal at rev-vdW-DF2's lattice (a = 2.478, c = 4.003 Å), and is 6.0 Å thick, with its lowest 50% of atoms held. It's a magnet in rev-vdW-DF2, with up to 1.7 μB on an atom, and the learned potentials that proposed its structures take no spin. In rev-vdW-DF2's tests of this slab with Cl, CO and an adatom, a finer k-mesh than the energies' moved an energy of adsorption by up to 0.02 eV (1.2%), a wider cell (where the site was the same) by 0.01 eV (0.7%), and more held layers by 0.02 eV (0.9%), where the percentages are of those energies' mean size. r²SCAN+rVV10 makes the clean slab a stronger magnet than rev-vdW-DF2 does (1.80 μB an atom against 1.67), and can stand apart on it: counted from CH₄ and H₂, it puts a C atom 0.67 eV higher, against at most 0.13 on the pure metals without spin.", "method": "Plane-wave PAW DFT in our DFT code. rev-vdW-DF2 made the structures and vibrations, from starts that learned potentials proposed, and r²SCAN+rVV10, optB88-vdW and RPBE are single points on those structures. optB88-vdW is close kin to rev-vdW-DF2, so their agreement shows little, and RPBE has no dispersion, so it binds large fragments too weakly. A star marks what is adsorbed. Each fragment is alone in its cell on a clean face, where a film that grows is crowded and rough. Energies are electronic, with no zero-point energy unless they say so. The slab is Co100, with its lowest 50 atoms held, in a cell of 1.33 nm² by 22.5 Å, with a dipole correction. Its k-mesh is 2×2 shifted for structures and 2×2 shifted for energies, which are extrapolated from a Gaussian smearing of 0.2 eV. Each energy had a search for lower electronic states. rev-vdW-DF2's also tested for a magnet, and the other methods have spin only where it found one. Wavenumbers are with the slab held still, so by the reduced mass the stretch of a bond to one of its atoms is too low, by up to about half where that atom is much the lighter. Reactants and products are each at their lowest found, and apart, from runs that aren't among those timed here. Atoms count as bonded within 1.22 times the sum of their covalent radii plus 0.1 Å, and hollows of different stacking aren't told apart.", "search": "The learned potential PET-MAD began 18 scans and 40 guesses with the bonds half made, and refined the lowest, which it also tried at 24 other places. Another learned potential climbed from 32 copies of the lowest tops. DFT tried 4 of the lowest paths, and a lower one may exist. Moves between sites and conformers are taken to be faster than the step. One calculator jumped between all these structures, which is the likely cause of any warning on its trajectory's energy.", "known_errors": ["Against 15 barriers of small molecules on Ru, Rh, Ir and NiAl, derived from measurements (three are those of functionals that match molecular beams, one of them RPBE), the mean absolute error was 0.41 eV (46% of the mean size) in rev-vdW-DF2, 0.50 (55%) in r²SCAN+rVV10, 0.35 (39%) in optB88-vdW and 0.16 (18%) in RPBE. On average rev-vdW-DF2 put the 7 from the gas 0.56 eV (77%) too low, the 5 splittings on the surface 0.29 eV (31%) too low and the 3 recombinations 0.28 eV (22%) too high. In rev-vdW-DF2, 29 differences between them of over 0.2 eV (0.87 on average) were 58% off, and 86% had the right sign. So rev-vdW-DF2 missed our pass mark (0.2 eV and 25%, with differences under 50% off and 85% right in sign). RPBE met it. Trends between faces are barely tested. No measured case had a halogen, a precursor or a large ligand, or was on Mo or a silicide.", "A random 162 steps were searched again on PET-MAD alone, about three times as hard and from another seed. In rev-vdW-DF2 its top was over 0.1 eV lower (about 14% of a typical barrier) in 24, and that much higher in 11. Only 10 of the lower ones were converged saddles that lead to the products, and those were at most 0.5 eV lower.", "As a test of the program alone, VASP made r²SCAN+rVV10 single points on the same structures for 1099 steps of smaller fragments without spin. Its barriers differed from our DFT code's by a mean 0.004 eV (0.6% of their mean size), and by at most 0.03."], "outcome": "The top is a saddle that was converged on DFT's forces, with a negative curvature along its mode. DFT relaxations from its two sides gave the structures before and after it. Those could stop at 0.05 eV/Å, so either may be a shelf and no true minimum.", "top_above_the_reactants_eV": {"rev-vdW-DF2": 0.2, "r²SCAN+rVV10": 0.19, "optB88-vdW": 0.23, "RPBE": 0.52, "range": "0.33 eV, 116% of their mean size (0.04 eV without RPBE)"}, "reaction_energy_eV": {"rev-vdW-DF2": -0.16, "r²SCAN+rVV10": -0.12, "optB88-vdW": -0.14, "RPBE": 0.04, "range": "0.20 eV, 174% of their mean size (0.04 eV without RPBE)", "signs": "differ, but only by RPBE's"}, "rates": {"about": "By transition-state theory, at kT/h over the highest in free energy of the top and the two sides, with no tunnelling, diffusion or count of equivalent paths. Where two fragments meet, a constant is per site, and is to be multiplied by both coverages. The adsorbate's atoms vibrate harmonically on a rigid slab, with imaginary modes and those under 50 cm⁻¹ raised to that, which understates the entropy of what is loosely bound.", "°C": [200, 300, 400], "forward": {"rev-vdW-DF2_zero_point_change_to_the_top_eV": -0.12, "rev-vdW-DF2_prefactor_over_the_top_at_300_°C_per_s": "1.0e+12", "log10_rate_constant_per_s": {"rev-vdW-DF2": [11.3, 11.4, 11.5], "r²SCAN+rVV10": [11.3, 11.4, 11.5], "optB88-vdW": [10.9, 11.1, 11.2], "RPBE": [7.8, 8.5, 9.0], "range": [3.5, 2.9, 2.5], "range_without_RPBE": [0.4, 0.3, 0.3]}}, "backward": {"rev-vdW-DF2_zero_point_change_to_the_top_eV": -0.13, "rev-vdW-DF2_prefactor_over_the_top_at_300_°C_per_s": "4.0e+12", "log10_rate_constant_per_s": {"rev-vdW-DF2": [10.2, 10.7, 11.0], "r²SCAN+rVV10": [10.7, 11.0, 11.3], "optB88-vdW": [10.1, 10.5, 10.9], "RPBE": [8.8, 9.5, 10.0], "range": [1.9, 1.5, 1.3], "range_without_RPBE": [0.6, 0.5, 0.4]}}}, "in_rev-vdW-DF2": {"apart": {"acac*": "C to 1 Co (×2); O to 2 Co (×2); C to 2 Co", "CH3CH2OH*": "O to 1 Co", "CH3CH2O*": "O to 3 Co", "Hacac*": "C to 1 Co (×2); O to 2 Co; C to 2 Co"}, "along_the_path": {"before": {"eV_against_the_top_on_the_structures_mesh": -0.15, "parting_O22–H23_Å": 1.0, "forming_O14–H23_Å": 1.64, "bonded": "C to 1 Co (×2); O to 1 Co (×3); C to 3 Co"}, "top": {"eV_against_the_top_on_the_structures_mesh": 0.0, "parting_O22–H23_Å": 1.16, "forming_O14–H23_Å": 1.26, "bonded": "C to 1 Co (×2); O to 2 Co (×2); C to 2 Co; O to 1 Co"}, "after": {"eV_against_the_top_on_the_structures_mesh": -0.07, "parting_O22–H23_Å": 1.54, "forming_O14–H23_Å": 1.03, "bonded": "C to 1 Co (×2); O to 2 Co (×2); C to 2 Co; O to 1 Co"}}, "at_the_top": {"bonds_to_the_slab_Å": {"C5–Co(s)": [1.99], "O6–Co(s)": [2.0, 2.18], "C7–Co(s)": [2.19, 2.23], "C9–Co(s)": [1.99], "O14–Co(s)": [2.09], "O22–Co(s)": [2.09, 2.19]}, "own_bonds_Å": {"C1–C5": 1.5, "C5–O6": 1.36, "C5–C7": 1.47, "C7–C9": 1.48, "C9–C10": 1.51, "C9–O14": 1.38, "C15–C19": 1.51, "C19–O22": 1.45, "O22–H23": 1.16}, "bader_charge_e": -1.25, "bader_charges_e": {"C1": 0.03, "C5": 0.48, "O6": -1.06, "C7": -0.23, "C9": 0.43, "C10": 0.02, "O14": -1.08, "C15": 0.02, "C19": 0.46, "O22": -1.12}, "work_function_eV": {"clean": 5.22, "with_it": 4.23}, "d_band_centre_of_the_bonded_atoms_when_clean_eV": -1.39, "moment_of_the_cell_μB": {"clean": 165.6, "with_it": 164.34}, "largest_move_of_a_slab_atom_Å": 0.12, "wavenumbers_cm-1": "387i 58 67 88 104 127 145 154 167 186 208 217 231 245 250 266 277 319 355 394 423 457 491 558 573 616 738 776 837 869 900 948 977 991 1002 1006 1076 1104 1123 1177 1185 1204 1261 1308 1338 1344 1346 1353 1360 1406 1417 1420 1424 1425 1431 1447 1552 2817 2863 2902 2905 2927 2944 2968 2982 2995 3012 3014 3034", "structure_Å": "C1 0.00 0.00 2.94; H2 -0.12 0.44 3.95; H3 -0.93 -0.54 2.70; H4 0.84 -0.71 2.96; C5 0.24 1.11 1.96; O6 -0.84 1.88 1.68; C7 1.61 1.62 1.76; H8 2.38 0.87 2.06; C9 2.11 2.99 1.99; C10 1.40 3.90 2.96; H11 1.63 4.96 2.76; H12 0.31 3.78 2.88; H13 1.72 3.66 3.98; O14 3.49 3.03 2.05; C15 5.72 6.14 3.56; H16 5.85 5.13 3.99; H17 6.53 6.33 2.85; H18 5.79 6.88 4.38; C19 4.37 6.26 2.87; H20 3.54 6.10 3.57; H21 4.24 7.26 2.42; O22 4.25 5.28 1.81; H23 3.91 4.22 2.13; Co(s) 0.57 0.81 0.01; Co(s) -1.98 0.90 0.10; Co(s) -0.76 3.07 0.06; Co(s) 1.73 3.02 0.03; Co(s) 4.19 2.94 0.09; Co(s) 2.98 5.24 0.02; Co(s) 5.45 5.18 0.10"}}, "notes": ["Whatever has over nine atoms other than H is in a wider cell than the rest. Each energy is taken against its own cell's clean slab."], "run_times": ["a search for a fragment's poses with the learned potential PET-MAD (114 atoms): 1,058 s on 16 vCPUs (Intel Xeon).", "a search for a step's saddles with the learned potential PET-MAD (123 atoms): 2,150 s on 16 vCPUs (AMD EPYC).", "rev-vdW-DF2 search for a saddle and its ends in our DFT code, with the learned potential PET-MAD choosing the steps, 2 runs (123 atoms): 3,238 to 4,589 s each on 16 vCPUs (AMD EPYC, Intel Xeon).", "rev-vdW-DF2 relaxation of a slab in our DFT code (100 atoms): 225 s on 16 vCPUs (AMD EPYC).", "rev-vdW-DF2 single point on a slab in our DFT code, with a search for lower electronic states, 3 runs (100 to 123 atoms): 259 to 1,152 s each on 16 vCPUs (AMD EPYC, Intel Xeon).", "r²SCAN+rVV10 single point on a slab in our DFT code, with a search for lower electronic states, 2 runs (100 to 123 atoms): 455 to 1,134 s each on 16 vCPUs (AMD EPYC, Intel Xeon).", "optB88-vdW single point on a slab in our DFT code, with a search for lower electronic states, 2 runs (100 to 123 atoms): 285 to 420 s each on 16 vCPUs (AMD EPYC).", "RPBE single point on a slab in our DFT code, with a search for lower electronic states, 2 runs (100 to 123 atoms): 281 to 459 s each on 16 vCPUs (AMD EPYC, Intel Xeon).", "searches for saddles and their ends with a learned potential, and not DFT (123 atoms): 17 s on one shared H100.", "rev-vdW-DF2 force constants of an adsorbate by finite differences in our DFT code, 4 runs (123 atoms): 2,377 to 3,221 s each on 16 vCPUs (AMD EPYC, Intel Xeon)."]}